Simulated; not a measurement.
{"formula": "Sc4Hf", "space_group": "Cmmm", "property": "relaxed structure and formation energy", "method": {"name": "r²SCAN", "program": "dft", "known_error": "On alloys and other crystals with few anions or none in our tests, it missed measured formation enthalpies by 0.05 eV per atom and volumes by 1.5% on average. Its competing phases and elements may have used any of our builds. Put on one zero, their energies agreed within 0.13 meV per atom in nine of ten, but about one magnetic run in fifty ended in another state."}, "notes": ["A learned potential took the relaxation's first steps, and DFT finished it. No distortion of lower symmetry was looked for, except any that an order of spins or orbitals brings, so the crystal may be unstable against one.", "The values with spin–orbit coupling rest on a further run, with no atom moved and the spins started along c. All the others leave it out.", "The hull is built from a list of measured and predicted phases of these elements, in the same method. Most of those were relaxed by a learned potential and then loosely by DFT, which in a few left the potential's cell as it was.", "In our tests the cohesive energies of 22 transition metals missed by 0.4 eV per atom on average, and a compound carries its elements' errors in proportion.", "The states at the Fermi level are averaged over about 0.1 eV.", "A label such as Sc1 counts that element's sites, in the structure's order.", "The formation energy is relative to hcp Sc (ferromagnetic in r²SCAN, unlike the real metal; the moments lower that metal by about 40 meV per Sc atom) and hcp Hf.", "Our list of phases has no other structure of this formula, so none was compared.", "r²SCAN can give a metal moments that are too large, or that the real one lacks, and can choose the wrong order."], "caution": "Some of these results are doubtful; see the notes after them.", "values": {"formation_energy_eV_per_atom": 0.108, "energy_above_hull_meV_per_atom": 110, "cohesive_energy_eV_per_atom": 4.39, "band_gap_eV": 0.0, "states_at_fermi_level_per_eV_per_atom": 1.12, "unenhanced_sommerfeld_coefficient_mJ_per_K2_per_mol_of_atoms": 2.65, "density_g_per_cm3": 4.95, "volume_Å3_per_atom": 24.02, "magnetic_order": "ferromagnetic", "kind_of_order_is_decided_in_this_method": true, "net_moment_μB_per_formula_unit": 0.28, "formation_energy_with_spin_orbit_eV_per_atom": 0.107, "band_gap_with_spin_orbit_eV": 0.0, "dimensions_of_bonding": 3, "is_polar": false, "nearest_neighbours_Å": {"Sc–Sc": 2.93, "Sc–Hf": 3.03}, "neighbours": {"Sc1": "10 Sc at 2.93 to 3.41 Å and 1 Hf at 3.03 Å", "Sc2": "9 Sc at 3.16 to 3.41 Å and 4 Hf at 3.34 Å", "Hf": "10 Sc (2 at 3.03 and 8 at 3.34 Å) and 2 Hf at 3.18 Å [cuboctahedron]"}, "lowest_mixture_of_other_formulas": [{"formula": "Sc", "share_of_atoms": 0.76}, {"formula": "ScHf5", "space_group": "P-62m", "share_of_atoms": 0.24, "formation_energy_eV_per_atom": -0.006, "structure_is_from": "the Materials Project"}], "energy_above_that_mixture_meV_per_atom": 110}, "structure": {"cell": {"a": 4.947, "b": 15.255, "c": 3.183}, "sites": [["Sc", "4i", 0, 0.1987, 0], ["Sc", "4j", 0, 0.3963, 0.5], ["Hf", "2a", 0, 0, 0]], "relaxed_in": "r²SCAN", "before_relaxation": {"source": "a calculated one from the Alexandria database", "space_group": "Cmmm", "cell": {"a": 4.867, "b": 15.269, "c": 3.176}, "sites": [["Sc", "4i", 0, 0.1968, 0], ["Sc", "4j", 0, 0.3964, 0.5], ["Hf", "2a", 0, 0, 0]]}}, "notes_on_the_results": {"notes": ["In its magnetic order, a distortion shifts atoms by up to 0.01 Å, which is averaged out in the structure that is given.", "Its states at the Fermi level have no value with spin–orbit coupling, since the ground state and the further runs with it and without it don't all have the same net moment, which may or may not be the coupling's doing."]}, "run_times": {"relaxation_and_ground_state": ["The learned potential PET-MAD, first guess at the structure, which DFT may not use (5 atoms): 10 s on 4 vCPUs (Intel Xeon).", "r²SCAN single point, 10 runs: from 9 s (5 atoms, 288 k-points, light settings) to 69 s (5 atoms, 768 k-points, spin-polarised) on 4 vCPUs, summing to 5.6 min.", "r²SCAN single point, 4 runs (spin-polarised): from 8 s (10 atoms, 144 k-points, light settings) to 3.2 min (20 atoms, 144 k-points, light settings) on 16 vCPUs, summing to 4.5 min.", "r²SCAN relaxation, 2 runs (spin-polarised, 5 steps): 20 s (5 atoms, 336 k-points) and 65 s (10 atoms, 180 k-points) on 16 vCPUs (Intel Xeon).", "r²SCAN single point with band energies (10 atoms, 384 k-points, bands at 290 k-points, spin-polarised): 63 s on 16 vCPUs (Intel Xeon).", "r²SCAN single point with density of states (10 atoms, 72 k-points, 576-point k-mesh for the density of states, spin-polarised): 44 s on 16 vCPUs (Intel Xeon).", "r²SCAN+SOC single point with density of states (10 atoms, 72 k-points, 576-point k-mesh for the density of states): 1.9 min on 16 vCPUs (Intel Xeon).", "Together these used 2.9 vCPU-hours."]}}